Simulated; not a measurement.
{"formula": "MnRh4Ga3", "space_group": "Pmmm", "property": "magnetic ground state among collinear orders", "method": {"name": "r²SCAN", "program": "dft", "known_error": "On metals of V to Ni other than oxides and halides in our tests, it told rightly whether a magnet has a net moment or is an antiferromagnet in 82 of 96, made strong magnets' net moments 14% too large on average, and gave moments to 13 of 22 that have no magnetic order. Its competing phases and elements may have used one too. Put on one zero, their energies agreed within 0.13 meV per atom in nine of ten, but about one magnetic run in fifty ended in another state."}, "notes": ["The moments are spins alone, and a site's is that within a sphere whose radius is about 0.4 of its atom's shortest bond.", "A label such as Rh1 counts that element's sites, in the structure's order.", "The polarisation is averaged over about 0.1 eV.", "Moments that are too large can reverse the polarisation's sign, as they do in iron.", "In our tests r²SCAN made most magnetic metals' net moments too large, a few by over half. A weak moment can be several times too large, and even a large one may not be real."], "caution": "Some of these results are doubtful; see the notes after them.", "structure": {"cell": {"a": 3.019, "b": 4.255, "c": 8.489}, "sites": [["Mn", "1a", 0, 0, 0], ["Rh", "1f", 0.5, 0.5, 0], ["Rh", "1h", 0.5, 0.5, 0.5], ["Rh", "2s", 0.5, 0, 0.2579], ["Ga", "1c", 0, 0, 0.5], ["Ga", "2r", 0, 0.5, 0.2442]], "relaxed_in": "r²SCAN", "starting_structure": "a calculated one from the Alexandria database"}, "values": {"magnetic_order": "ferromagnetic", "kind_of_order_is_decided_in_this_method": true, "net_moment_μB_per_formula_unit": 4.7, "magnetisation_T": 0.5, "site_moments_μB": {"Mn": 3.97, "Rh1": 0.34, "Rh2": 0.05, "Rh3": 0.18}, "spin_polarisation_at_fermi_level_percent": 9, "list_of_orders": [{"order": "spins opposed in half of the Mn–Mn pairs at 3.02 Å and none at 8.49 Å", "energy_meV_per_magnetic_atom": -3.5}, {"order": "parallel spins", "energy_meV_per_magnetic_atom": 0}, {"order": "spins opposed in half of the Mn–Mn pairs at 3.02 Å and all at 8.49 Å", "energy_meV_per_magnetic_atom": 2.5}, {"order": "spins opposed in none of the Mn–Mn pairs at 3.02 Å and all at 8.49 Å", "energy_meV_per_magnetic_atom": 5.0}, {"order": "spins opposed in all of the Mn–Mn pairs at 3.02 Å and half at 8.49 Å", "energy_meV_per_magnetic_atom": 6.7}]}, "ground_state": {"method": "r²SCAN", "program": "dft", "energy_above_hull_meV_per_atom": 21}, "notes_on_the_results": {"notes": ["By their coarse meshes of k-points, the list's energies can be several meV off.", "The crystal lies 21 meV per atom above another structure of this formula, one built by analogy with a form of DyRh₄Ga₃, in space group R-3m.", "This is the lowest state found from 14 collinear starts. The list's distances and energies, per Mn, are from rougher runs with fewer k-points, on the structure relaxed from parallel spins. With the full k-points, and relaxed only where that promised a gain, the best other state (spins opposed in none of the pairs at 3.02 Å and all at 8.49 Å) lies 13.0 meV per Mn higher. The list leaves out further states, from +8.1 up."]}}